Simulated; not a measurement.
{"formula": "Cu2HgSiTe2S2", "space_group": "C2", "property": "refractive index and optical absorption", "method": {"name": "r²SCAN by independent particles, moved to HSE06's gap, without excitons, local fields, phonons or spin–orbit coupling", "program": "dft", "known_error": "In our tests on 54 crystals with direct gaps over 1.2 eV, it missed the refractive index measured below the gap by 3% on average, while Abbe numbers were about a quarter too high, and absorption near the edge was often only half the measured."}, "notes": ["The onsets share the error of HSE06's gap. In our tests on 80 compounds of Cu or Ag, HSE06 missed the measured gap by 0.35 eV on average, and was usually too narrow.", "The remaining notes are on the crystal's structure and ground state.", "r²SCAN puts Cu's and Ag's filled d levels too high, so such a compound's gap is typically 0.6 to 1.1 eV too narrow, and can close."], "caution": "Some of these results are doubtful; see the notes after them.", "structure": {"cell": {"a": 12.314, "b": 5.816, "c": 5.8, "beta": 116.01}, "sites": [["Cu", "4c", 0.2499, 0, 0.3033], ["Hg", "2a", 0, 0.5007, 0], ["Si", "2b", 0, 0.0482, 0.5], ["Te", "4c", 0.1412, 0.7927, 0.861], ["S", "4c", 0.1261, 0.2376, 0.4032]], "relaxed_in": "r²SCAN", "starting_structure": "a calculated one from the Open Quantum Materials Database"}, "values": {"refractive_index_at_long_wavelengths": 3.08, "electronic_permittivity": 9.48, "refractive_index_at_589_nm": 3.46, "refractive_index_at_589_nm_by_polarisation": {"nearly perpendicular to the ab plane": 3.42, "along b": 3.47, "at 8° from a": 3.51}, "birefringence_at_long_wavelengths": 0.082, "birefringence_at_589_nm": 0.083, "abbe_number": null, "onset_of_direct_absorption_at_1_per_μm_eV": 1.12, "onset_above_band_gap_eV": 0.1, "onset_of_direct_absorption_at_10_per_μm_eV": 2.08, "direct_absorption_at_589_nm_per_μm": 11, "efficiency_of_an_ideal_solar_cell_0.5_μm_thick_by_direct_absorption_percent": 28.7}, "ground_state": {"method": "r²SCAN", "program": "dft", "energy_above_hull_meV_per_atom": 76, "magnetic_order": "none"}, "notes_on_the_results": {"notes": ["Every transition is moved up by 0.63 eV, which makes the least direct gap 1.01 eV, as in HSE06. That is also its band gap.", "The transition across r²SCAN's least direct gap, at Γ, is allowed: its Kane energy 2|p|²/m is 1.31 eV, as a mean over polarisations.", "Some polarisation reaches 1 per μm at 1.02 eV, and at 1.39 eV all of them do, a spread of 0.37 eV. The first polarisation lies at 54° from c and the last at 29° from a, 88° apart.", "Up to 8 eV, the mean ε₂, smoothed, has a peak of 11 at 4.3 eV.", "Light of 589 nm lies above the direct gap, so the index there is the real part of a complex one, which we haven't tested and which can change fast with the wavelength. The mean index rises by 0.1296 from 656 to 486 nm, for an Abbe number of 19.0, which doesn't count, since the crystal absorbs at or near those wavelengths.", "Sunlight (AM1.5G) offers 47.5 mA/cm² above the band gap of 1.01 eV, of which a film 500 nm thick on a mirror, with no reflection at its front, absorbs 43.3. With only the radiative loss of a perfect absorber with that gap, a film's efficiency would be 28.7%. That is as uncertain as the absorption near the edge.", "The shift exceeds the gap that it corrects, so the strength of the absorption near the edge is uncertain. If p, d or f levels of Hg and Te form a band edge, spin–orbit coupling mixes them, which can shrink the spread between polarisations.", "Spin–orbit coupling, which is left out, narrows the least direct gap by 0.06 eV, and may move the onsets by as much."]}, "run_times": {"this_property": ["HSE06 single point with band energies (8 atoms, 75 k-points, bands at 2 k-points): 35 s on 16 vCPUs (AMD EPYC).", "r²SCAN single point with independent-particle optics, 2 runs (8 atoms, 200 k-points): 31 s (1 k-point for the optics, 11 empty bands) and 12 min (36 empty bands) on 4 vCPUs (AMD EPYC).", "Together these used 60 vCPU-minutes."]}}